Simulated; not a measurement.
{"material": "amorphous Si₆₄B₂₉Al₇ oxynitride with 64% N", "nominal_atomic_percent": {"Al": 2.94, "B": 12.19, "N": 37.1, "O": 20.87, "Si": 26.9}, "how_its_cells_were_made": "The learned potential PET-MAD-S 1.6 cooled 6 melts of about 100 atoms (starting temperature 3800 to 4200 K) at 110 to 120 K/ps, with its pressure corrected to DFT's, to 45% of their starting temperature, and then to 300 K in a few ps. VASP, in r²SCAN+rVV10 without spin, then relaxed each glass's atoms and volume at 0 K. Springs kept the hot anions from pairing. So fast a quench leaves more disorder than a real glass has, and the composition may really crystallise or unmix.", "caution": "Some of these results are doubtful; see the notes after them.", "cells": 6, "density": {"method": "The volume that VASP's r²SCAN+rVV10 gave after the learned potential's quench.", "known_error": "It was 4% from the measured density (root mean square) in 45 oxide glasses and dense films.", "g_per_cm3": 2.65}, "thermal_conductivity": {"method": "Calculated by the harmonic theory of Allen and Feldman, in r²SCAN+rVV10 without spin, by our plane-wave PAW DFT code. That relaxed each cell's atoms again at its volume, to 0.003 eV/Å, and found its force constants by perturbation theory, at 500 eV and Γ. They were interpolated to 4×4×4 wavevectors, with the long-ranged forces of the Born charges. A mode's diffusivity sums its couplings to the others by the heat flux, and we gave that sum's delta function a Gaussian's standard deviation of 1.9 meV, which is four spacings of the lower half of the modes. The modes have Bose–Einstein statistics, and the structure is frozen at every temperature. Anharmonicity, the long free paths of sound waves, any electrons' heat and a film's interfaces are left out.", "known_error": "It usually reads low, and it failed its check on films. For about 55 bulk oxide glasses at room temperature, it gave a median 0.8 of the measured value, and 0.65 to 1.1 for eight in ten. About a quarter of those were measured as diffusivities, which we multiplied by our own heat capacities. For 19 oxide and nitride films the median was 0.8 too, but that range was 0.5 to 1.6, and it predicted the changes between one laboratory's films no better than assuming none. In–Zn and In–Ga–Zn oxides read 0.45 to 0.75, and no oxide of Hf or Zr could be checked. Other temperatures are nearly unchecked, and the cold values can be much lower still, as Si₃N₄'s was at 100 K.", "numerical_tests": "In tests on three to fourteen oxide cells each, other k-points, a higher cutoff or HSE06 moved the value at 300 K by under 2%. Twice the atoms moved Al₂O₃'s by 2%, and SiO₂'s by −1 ± 8%. VASP's force constants, with our own sum, agreed within 3% in two cells.", "cautions": ["Some of these results are doubtful; see the notes after them."], "at_300_k_w_per_m_k": 1.13, "its_standard_error_over_the_cells": 0.03, "by_cell_at_300_k_w_per_m_k": {"1": 1.12, "2": 1.11, "3": 1.15, "4": 1.25, "5": 1.12, "6": 1.02}, "thermal_diffusivity_at_300_k_mm2_per_s": 0.579, "by_temperature_w_per_m_k": {"100 K": 0.435, "150 K": 0.682, "200 K": 0.873, "250 K": 1.02, "300 K": 1.13, "400 K": 1.28, "500 K": 1.38, "600 K": 1.44}, "notes_on_the_results": {"cautions": ["In cells 1, 2, 3 and 4, halving or doubling the Gaussian changes the value at 100 K by 10 to 13%."]}}, "minimum_thermal_conductivity": {"method": "Cahill and Pohl's formula, for comparison, with the speeds of sound from Voigt's averages of VASP's r²SCAN+rVV10 elastic constants. For those a learned potential proposed how the ions follow a strain.", "known_error": "For about 75 oxides and nitrides, the value at 300 K was a median 1.0 times the measured one, and 0.7 to 1.6 for eight in ten. Such cells' Young's moduli average about a fifth under the measured ones, so the speeds are probably a tenth low.", "longitudinal_and_transverse_speeds_km_per_s": [8.58, 4.99], "at_300_k_w_per_m_k": 1.5, "at_high_temperature_w_per_m_k": 2.0}, "thermodynamics": {"method": "Our harmonic sums over the same r²SCAN+rVV10 modes of our DFT code, at constant volume.", "known_error": "They weren't checked against measurements. They leave out anharmonicity, expansion, the glass transition and the configurational entropy.", "heat_capacity_j_per_g_k": {"100 K": 0.197, "150 K": 0.353, "200 K": 0.497, "250 K": 0.626, "300 K": 0.736, "400 K": 0.908, "500 K": 1.03, "600 K": 1.11}, "vibrational_entropy_at_300_k_j_per_k_and_mole_of_atoms": 10.5, "zero_point_energy_mev_per_atom": 116.0}, "vibrations": {"method": "Our sums over the same harmonic r²SCAN+rVV10 modes and Allen–Feldman diffusivities of our DFT code, with the cells pooled. A participation ratio is 1 where all atoms share a mode's energy equally.", "known_error": "They weren't checked against measurements. In four cells of various glasses, VASP's wavenumbers agreed within about 5 cm⁻¹ (root mean square). So small a cell describes the lowest band poorly, and overstates a localised mode's participation ratio.", "columns": ["per cent of the modes", "their mean diffusivity in mm²/s", "per cent of the conductivity at 300 K", "their mean participation ratio at Γ", "per cent of the infrared intensity at Γ, by the Born charges of every cell"], "by_wavenumber_per_cm": {"0 to 100": [1.6, 1.659, 8.6, 0.32, 0.0], "100 to 200": [8.4, 0.839, 21.7, 0.44, 0.4], "200 to 300": [11.1, 0.702, 22.2, 0.44, 1.1], "300 to 400": [11.8, 0.615, 18.6, 0.46, 2.7], "400 to 500": [10.6, 0.494, 11.6, 0.46, 4.8], "500 to 600": [8.1, 0.421, 6.4, 0.42, 4.5], "600 to 700": [8.7, 0.346, 4.6, 0.35, 5.3], "700 to 800": [7.8, 0.258, 2.4, 0.33, 8.5], "800 to 900": [7.4, 0.208, 1.5, 0.24, 15.6], "900 to 1000": [6.8, 0.192, 0.9, 0.19, 15.2], "1000 to 1100": [6.6, 0.22, 0.8, 0.2, 14.9], "1100 to 1200": [4.7, 0.221, 0.4, 0.15, 9.7], "1200 to 1300": [2.8, 0.209, 0.2, 0.11, 7.2], "1300 to 1400": [2.1, 0.208, 0.1, 0.08, 5.4], "1400 to 1500": [0.9, 0.094, 0.0, 0.04, 2.7], "1500 to 1600": [0.2, 0.033, 0.0, 0.02, 0.8], "1900 to 2000": [0.2, 0.042, 0.0, 0.02, 1.0]}}, "dielectric_response": {"method": "Perturbation theory in r²SCAN+rVV10 by our DFT code, on a shifted 2×2×2 mesh, with the ions' part from the harmonic modes at Γ. One soft mode can dominate that part in a cell, so these are medians over every cell.", "known_error": "These weren't themselves checked against measurements. In 356 oxide cells both constants were a median 2% above those of a method in VASP, whose static constant erred by about 25% against measured oxides. That one was 1.6 to 1.8 times too high for five of nine films with much La or Zr, and only 0.4 to 0.6 of the four highest measured constants, those of Nb₂O₅, SrTa₂O₆, LaLuO₃ and a bismuth borate.", "electronic_dielectric_constant": 3.33, "static_dielectric_constant": 6.53, "mean_born_charges_e": {"Al": 2.79, "B": 2.07, "N": -2.2, "O": -1.88, "Si": 3.25}}, "notes_on_the_results": {"caution": ["In these cells, as last relaxed in r²SCAN+rVV10 by our DFT code, boron has only two neighbours within 2 Å at 3 of 73 sites. The learned potential's fast quench often leaves such atoms, which a real glass needn't have. In r²SCAN+rVV10, cells with them typically have a harmonic mode at 1,800 to 2,100 cm⁻¹, which cells without them lack."]}, "run_times": ["r²SCAN+rVV10 relaxation, perturbation theory with a field and Allen–Feldman sums in our DFT code, 6 runs (100 to 102 atoms): 257 to 403 s each on 16 vCPUs (AMD EPYC)."]}